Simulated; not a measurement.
{"formula": "MgSe", "space_group": "P6_3mc", "property": "point defect", "of": {"defect": "interstitial Li"}, "method": {"name": "HSE06 supercell at one k-point, with the atoms held where r²SCAN+rVV10 left them after a search in PBEsol, and corrected for its size", "program": "VASP 6.6.1, with our DFT code for the band gap and the permittivities, and pydefect 0.10.1 for the correction", "known_error": "This sort of defect wasn't checked systematically, but donors' levels deeper than 0.1 eV were 0.3 eV from measured ones on average, and anion vacancies' 0.5 eV."}, "notes": ["Charges from +1 to −1 were calculated, in a supercell of 48 atoms whose images lie 10.8 Å apart. There, at one mean-value k-point, away from Γ, VASP relaxed seven defect structures with PBEsol, and then, with r²SCAN+rVV10, the best at each charge that the defect held. A relaxation stops, often at its first step in the second functional, once it is predicted to gain under 4 meV more in the first or 8 meV in the second, and that gain is counted. One that runs out of steps may have up to 50 meV left. The size correction (after Kumagai and Oba) uses a static permittivity of 6.5 to 7.0 by axis.", "Only the nearest neighbours are listed, so longer bonds may be left out.", "The remaining notes are on the crystal's structure and ground state.", "A real form can lie above another if it is made at high pressure or temperature. DFT can also misrank two forms, as r²SCAN puts rutile above anatase, and hcp Co above bcc.", "The gap in r²SCAN+rVV10 is typically 20 to 30% too narrow, by our tests."], "caution": "Some of these results are doubtful; see the notes after them.", "values": {"host_band_gap_eV": 3.69, "stable_charges": [1, 0], "transition_levels": [{"charges": "+1/0", "above_valence_band_eV": 3.62, "below_conduction_band_eV": 0.07, "kind": "shallow donor"}]}, "structure": {"cell": {"a": 4.208, "c": 6.791}, "sites": [["Mg", "2b", "1/3", "2/3", 0], ["Se", "2b", "1/3", "2/3", 0.3787]], "relaxed_in": "r²SCAN+rVV10", "starting_structure": "a calculated one from the Materials Project"}, "ground_state": {"method": "r²SCAN+rVV10", "program": "our DFT code", "energy_above_hull_meV_per_atom": 19, "magnetic_order": "none"}, "notes_on_the_results": {"notes": ["VASP then ran HSE06 on two of the defect's structures and on the perfect cell, with the atoms held. Those are the states that were stable in r²SCAN or might become so, and the hybrid hasn't tested any other charge. The valence-band top is the perfect cell's highest level, moved by r²SCAN's step from its k-point to the true top, and the gap of 3.7 eV is HSE06's by our DFT code.", "As the Fermi level rises through the gap, the defect's charge goes from +1 to 0. (+1/0) is shallow: no deeper state of its electron was found, and a hydrogen-like model with a calculated band mass of 0.22 free-electron masses binds it by roughly 0.067 eV. No negative state was found to be stable in the gap.", "Counting from the valence-band top, the study from r²SCAN+rVV10's energies, in the same gap, has (+1/0) shallow, about 0.067 eV from the conduction-band bottom by a hydrogen-like model.", "At a charge of +1, it has 6 Se at 2.66 to 3.13 Å and 3 Mg at 2.93 to 2.99 Å.", "In HSE06 some of the charge is in a band at a charge of 0, so that state is left out.", "These further numbers aren't settled. A state at a charge of 0 isn't counted, since some of the charge is in a band. If it is counted, then by HSE06's own states, at +1 and 0, (+1/0) lies 0.44 eV inside the conduction band. The energy of so spread an electron depends on the cell. At its one k-point, the perfect crystal's lowest empty level lies 0.87 eV above the conduction-band bottom, and the electron gains up to 0.10 eV by exchange with itself.", "A shallow level's depth isn't the hybrid's own, since the model takes its mass and permittivity from the study in r²SCAN. HSE06 often makes so wide a gap too narrow, by a few tenths of an eV or, in the widest, by over 2 eV, so levels may lie further from one edge or both than is given, and one just inside the true gap may be missed.", "The remaining notes are on the crystal's structure and ground state.", "The crystal lies 19 meV per atom above another structure of this formula, a measured one (COD 9008673) in space group Fm-3m."]}, "run_times": {"this_property": ["Our DFT code, r²SCAN single point, 2 runs (4 atoms): 3 s (144 k-points) and 4 s (486 k-points) on 4 vCPUs (AMD EPYC).", "Our DFT code, r²SCAN single point with band energies, 3 runs (4 atoms): from 2 s (144 k-points, bands at 3 k-points) to 5 s (144 k-points, bands at 64 k-points) on 4 vCPUs (AMD EPYC), summing to 10 s.", "Our DFT code, HSE06 single point with band energies (4 atoms, 75 k-points, bands at 1 k-point): 11 s on 16 vCPUs (Intel Xeon).", "Our DFT code, r²SCAN DFPT Γ-point phonons, permittivity and Born charges with their ground state (4 atoms, 144 k-points, 144-point k-mesh for the field's response in a reduced basis): 48 s on 4 vCPUs (AMD EPYC).", "pydefect, finite-size charge corrections, 8 runs: 2 s each on 4 vCPUs, summing to 16 s.", "Its runs, timed or not, include those on the perfect crystal, and the semilocal search for the defect's structures."]}}